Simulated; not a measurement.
{"formula": "GaSi2HS", "space_group": "R3m", "property": "one free layer's structure and bands, and the energy to peel it off the crystal", "method": {"name": "r²SCAN+rVV10", "program": "dft", "known_error": "In our tests its exfoliation energies lay within the wide scatter of measurements for three crystals and 35% under the one measurement for a fourth, the gaps of 11 monolayers were on average a fifth narrower than tunnelling spectra give on a substrate (which itself narrows them), and the ionisation energies of three dichalcogenides were within 0.15 eV of the usual values on a substrate, so that with the narrow gaps their affinities came out 0.4 to 0.6 eV too large, while wide-gap BN's ionisation energy was 1.5 eV too small."}, "notes": ["A layer's two faces differ, and the crystal's layers all point one way, so the free layer's energy includes that of the field across it, which the crystal lacks.", "The layer is polar, so its ionisation energies and affinities are for its lower face and then its upper one, by the heights in its structure.", "The layer's values leave out spin–orbit coupling.", "The shortest contact between the crystal's layers is H–S.", "The layer was relaxed with about 14 Å of vacuum between its images, keeping its symmetry, and wasn't tested for distortions or unstable vibrations. Its cell is converged to about 0.3% by its stress, with any steps made between relaxations in fixed cells.", "The space group and the ground state are the bulk crystal's, as are the sizes of the errors in the later notes, though their warnings about the method hold for the layer too.", "The remaining notes are on the crystal's structure and ground state.", "The gap in r²SCAN+rVV10 is typically 20 to 30% too narrow, by our tests."], "caution": "Some of these results are doubtful; see the notes after them.", "structure": {"free_layer": {"layer_group_in_its_standard_setting": "p3m1", "cell": {"a": 3.746, "b": 3.746, "gamma": 120.0}, "columns": ["element", "x", "y", "height_Å"], "atoms": [["Ga", 0.3333, 0.6667, -1.846], ["Si", 0.3333, 0.6667, 0.541], ["Si", 0.0, 0.0, 1.34], ["H", 0.0, 0.0, 2.835], ["S", 0.6667, 0.3333, -2.835]], "relaxed_in": "r²SCAN+rVV10"}, "bulk_crystal": {"cell": {"a": 3.746, "c": 23.889}, "sites": [["Ga", "3a", 0, 0, 0], ["Si", "3a", 0, 0, 0.0998], ["Si", "3a", 0, 0, 0.7998], ["H", "3a", 0, 0, 0.8623], ["S", "3a", 0, 0, 0.2916]], "relaxed_in": "r²SCAN+rVV10", "starting_structure": "a calculated one from the Alexandria database"}}, "values": {"exfoliation_energy_meV_per_Å2": 12.8, "exfoliation_energy_meV_per_atom": 31, "layer_band_gap_eV": 1.68, "layer_gap_is_direct": true, "layer_valence_top_at": "Γ", "layer_conduction_bottom_at": "Γ", "layer_ionisation_energy_eV": [5.65, 5.09], "layer_electron_affinity_eV": [3.97, 3.42], "layer_step_in_vacuum_level_eV": 0.56, "layer_magnetic_order": "none", "layer_thickness_between_outermost_nuclei_Å": 5.67, "layer_strain_when_freed_percent": 0.0, "layer_spacing_in_the_crystal_Å": 7.96, "shortest_contact_between_layers_Å": 3.15}, "ground_state": {"method": "r²SCAN+rVV10", "program": "dft", "energy_above_hull_meV_per_atom": 49, "magnetic_order": "none"}, "notes_on_the_results": {"notes": ["Where the edges lie is less sure than the gap, since other valleys may come close.", "The layer's gap in HSE06 isn't given, since that is set up only for a layer with a gap of its own whose two faces' vacuum levels differ by under 0.5 eV."]}, "run_times": {"this_property": ["r²SCAN+rVV10 single point, 6 runs (5 atoms): from 6 s to 9 s (both of those: 144 k-points) on 4 vCPUs (Intel Xeon), summing to 47 s.", "r²SCAN+rVV10 relaxation in a fixed cell, 3 runs (5 atoms): from 9 s (144 k-points, 4 steps) to 11 s (36 k-points, cell with vacuum, 6 steps) on 4 vCPUs (Intel Xeon), summing to 30 s.", "r²SCAN+rVV10 single point with band energies, 2 runs (5 atoms, 36 k-points, cell with vacuum): 13 s (bands at 6 k-points) and 21 s (bands at 38 k-points) on 4 vCPUs (Intel Xeon).", "Together these used 7.4 vCPU-minutes."]}}